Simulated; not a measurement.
{"formula": "GdC2", "space_group": "I4/mmm", "property": "relaxed structure and ground state", "method": {"name": "optB86b-vdW", "program": "VASP 6.6.1", "in_general": "The crystal is relaxed with density functional theory in VASP, a plane-wave PAW code, using optB86b-vdW, a nonlocal van der Waals functional, with spin. DFT starts from a learned potential's guess (PET-MAD or PET-OMat) where that lies near the starting structure, and from the starting structure too where the guess goes far. A few collinear magnetic orders are tried wherever a moment survives, and the relaxation keeps the starting symmetry unless such an order lowers it. All this is at 0 K, for perfectly ordered crystals, without zero-point energy, spin–orbit coupling or a Hubbard U. VASP gives the energies, forces and stresses, and our own optimiser moves the atoms and the cell, with the stress corrected for the finite cutoff."}, "structure": {"cell": {"a": 3.703, "c": 6.255}, "sites": [["Gd", "2a", 0, 0, 0], ["C", "4e", 0, 0, 0.3961]], "relaxed_in": "optB86b-vdW", "starting_structure": "a calculated one from the Materials Project", "before_relaxation": {"space_group": "I4/mmm", "cell": {"a": 3.723, "c": 6.265}, "sites": [["Gd", "2a", 0, 0, 0], ["C", "4e", 0, 0, 0.3968]]}}, "values": {"volume_Å3_per_atom": 14.29, "density_g_per_cm3": 7.02, "formation_energy_eV_per_atom": -0.287, "band_gap_eV": 0.0, "magnetic_order": "antiferromagnetic", "net_spin_moment_μB_per_formula_unit": 0.0, "largest_atomic_spin_moment_μB": 6.82}, "notes_on_the_results": {"notes": ["Relaxed GdC₂: space group I4/mmm, 3 atoms in the primitive cell, 14.29 Å³ per atom, 7.02 g/cm³", "Neighbours: Gd has 10 C (2 at 2.48 and 8 at 2.70 Å) and 4 Gd at 3.70 Å. C has 1 C at 1.30 Å and 5 Gd (1 at 2.48 and 4 at 2.70 Å).", "Formation energy: −0.287 eV per atom, from hcp Gd (space group P6_3/mmc, antiferromagnetic in optB86b-vdW, unlike the real metal) and graphite (space group P6_3/mmc).", "Magnetism: antiferromagnetic, with no net moment. Spins are parallel out to 3.70 Å, and opposed in all of the Gd–Gd pairs at 4.08 Å and in none at 5.24 Å. The spins form alternating (001) layers, 3.1 Å apart. The moments within atomic spheres, whose radii are about 0.4 of each atom's shortest bond and so grow with it, are Gd ±6.82 μB.", "This is the lowest state found from seven collinear starts. On the structure relaxed from parallel spins, rougher runs with fewer k-points give the states these energies in meV per Gd, by the share of Gd–Gd pairs that are opposed: this order (none at 3.70 Å, all at 4.08 Å and none at 6.25 Å), −15.3; half at 3.70 Å, half at 4.08 Å and all at 6.25 Å, −7.6; half at 3.70 Å, half at 4.08 Å and none at 6.25 Å, −5.1; none at 3.70 Å, half at 4.08 Å and all at 6.25 Å, −1.4; all at 3.70 Å, half at 4.08 Å and none at 6.25 Å, −0.6; parallel, 0. With each relaxed and with the full k-points, this state lies 14.2 meV per Gd below parallel spins. The list leaves out further states, from +2.6 up.", "Band gap (optB86b-vdW): none, so it is a metal. The density of states at the Fermi level, averaged over about 0.1 eV, is 0.33 per eV per atom."]}, "run_times": {"this_calculation": ["VASP, optB86b-vdW single point, 9 runs (spin-polarised): from 25 s (3 atoms, 576 k-points, light settings) to 6.0 min (6 atoms, 1,176 k-points) on 16 vCPUs, summing to 18 min.", "The learned potential PET-OMat, finite-difference Hessian to precondition DFT's relaxation, 4 runs: from 9 s to 12 s (both of those: 3 atoms) on 4 vCPUs (Intel Xeon), summing to 39 s.", "VASP, optB86b-vdW relaxation, 4 runs (spin-polarised, 3 steps): from 67 s (3 atoms, 432 k-points) to 8.1 min (6 atoms, 1,176 k-points) on 16 vCPUs, summing to 16 min.", "VASP, optB86b-vdW single point with band energies (6 atoms, 1,176 k-points, bands at 144 k-points, spin-polarised): 4.1 min on 16 vCPUs (AMD EPYC).", "Together these used 10 vCPU-hours."]}}